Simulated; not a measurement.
{"formula": "Ag5SbSe5", "space_group": "C2/m", "property": "orbital make-up of the electronic states", "method": {"name": "r²SCAN, with Löwdin's projections of the states", "program": "our DFT code", "known_error": "In our tests on 61 crystals, our DFT code and VASP agreed within 0.05 eV on a centre and 1 point on a share nine times in ten, but another choice of orbitals often changes a share by 10 to 60% of itself, and typically moves a centre by 0.1 eV, or by 0.3 for an early metal's d and 0.7 for a metal's p."}, "notes": ["Our DFT code projects the states on free atoms' orbitals, made orthogonal by Löwdin's method, and our own script averages over energy, so counts and shares are approximate.", "A shell's centre is the mean energy of the middle 80% of its filled states, over all its element's atoms, and its marks are the means around their 10% and 90% points. Its count includes its share of the bonds, so a formally empty shell has one too.", "Energies are from the Fermi level, and states are counted down to −12 eV, or −17 for Sb 5s, Sb 5p and Se 4p. A shell may have gaps between its marks, so its centre is a mean and needn't be a level. Weight in a distant band can pull a mark far out, and the centre too.", "Densities of states are of both spins, and are converged to about 5%, except beside narrow peaks and in dips. Those at the Fermi level are averaged over about 0.1 eV, so beside a steep edge they take in its tail.", "The rest of the states lies in shells that aren't named, such as most elements' outer s, or in no orbital, as between the atoms. Most metals' empty p shells aren't projected on, so their neighbours' counts and shares take in part of that weight.", "These states are calculated without spin–orbit coupling, which would split Sb 5p and Se 4p."], "structure": {"cell": {"a": 12.441, "b": 5.449, "c": 7.794, "beta": 107.81}, "sites": [["Ag", "2a", 0, 0, 0], ["Ag", "4i", 0.335, 0, 0.6751], ["Ag", "4i", 0.3459, 0, 0.1581], ["Sb", "2c", 0, 0, 0.5], ["Se", "2d", 0, 0.5, 0.5], ["Se", "4i", 0.1555, 0, 0.3084], ["Se", "4i", 0.1705, 0, 0.8376]], "relaxed_in": "r²SCAN", "starting_structure": "a calculated one from the Alexandria database"}, "values": {"filled_shells": {"Ag 4d": {"electrons_per_atom": 9.8, "centre_eV": -3.99, "lower_mark_eV": -5.1, "upper_mark_eV": -2.7}, "Sb 5s": {"electrons_per_atom": 1.8, "centre_eV": -9.06, "lower_mark_eV": -14.2, "upper_mark_eV": -2.2}, "Sb 5p": {"electrons_per_atom": 2.5, "centre_eV": null, "lower_mark_eV": null, "upper_mark_eV": -1.6}, "Se 4p": {"electrons_per_atom": 4.7, "centre_eV": -3.21, "lower_mark_eV": -5.6, "upper_mark_eV": -0.8}}, "states_at_the_fermi_level_per_eV_per_atom": 0.37, "mean_states_per_eV_per_atom_in_ranges_from_the_fermi_level": {"−1.5 to 0 eV": 0.48, "−0.3 to 0 eV": 0.41, "0 to 0.3 eV": 0.33, "0 to 1.5 eV": 0.17}, "shares_at_the_fermi_level_percent": {"Se 4p": 66, "Ag 4d": 19, "Sb 5p": 4, "Sb 5s": 3, "the rest": 7}, "states_at_the_fermi_level_per_eV_per_atom_of_its_element": {"Ag 4d": 0.16, "Sb 5s": 0.14, "Sb 5p": 0.15, "Se 4p": 0.54}}, "ground_state": {"method": "r²SCAN", "program": "our DFT code", "energy_above_hull_meV_per_atom": 59, "magnetic_order": "none"}, "notes_on_the_results": {"notes": ["Part of Sb 5p lies far down, among the s bands, which pull its lower mark down to −13.1 eV, and can pull its centre too, which comes out at −5.12 eV, so neither is given as a value.", "Within 1.5 eV of the Fermi level the density of states, per eV and atom and averaged over about 0.1 eV, is highest (0.69) at the lower end of that range. Within 1.5 eV of the Fermi level it is lowest (0.026) at +0.80 eV."]}, "run_times": {"this_property": ["Our DFT code, r²SCAN single point with density of states (11 atoms, 245 k-points, 1,521-point k-mesh for the density of states): 92 s on 16 vCPUs (Intel Xeon)."]}}